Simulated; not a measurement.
{"formula": "V6GeSb", "space_group": "Pm-3", "property": "plasma frequency and Fermi velocity", "method": {"name": "r²SCAN", "program": "The DFT code and BoltzTraP2 26.3.1", "known_error": "In our tests on 28 metals, its plasma frequencies missed the measured ones by 13% in the median and were mostly too high, most of all in the magnets Fe and FeSn, at 1.7 and 2.6 times the measured."}, "notes": ["BoltzTraP2 interpolated the bands from 121 irreducible k-points. The sums over the Fermi surface are at 300 K, without spin–orbit coupling. The plasma frequency is Drude's, unscreened. All electrons are taken to have one mean free path λ, which isn't calculated. Correlations that make electrons heavier are left out."], "structure": {"cell": {"a": 4.826}, "sites": [["V", "6f", 0.2405, 0, 0.5], ["Ge", "1a", 0, 0, 0], ["Sb", "1b", 0.5, 0.5, 0.5]], "relaxed_in": "r²SCAN", "starting_structure": "a calculated one, made by putting other elements into a structure from the Materials Project or the Crystallography Open Database and relaxing it with the learned potential PET-OMat"}, "values": {"plasma_frequency_eV": 2.85, "rms_fermi_velocity_1e5_m_per_s": 2.09, "resistivity_times_mean_free_path_1e-16_ohm_m2": 14.4}, "ground_state": {"method": "r²SCAN", "program": "dft", "energy_above_hull_meV_per_atom": 16, "magnetic_order": "none"}, "notes_on_the_results": {"notes": ["On their own k-mesh, these sums have 1.00 states per eV and atom at the Fermi level."]}, "run_times": {"this_property": ["r²SCAN single point with band energies, 2 runs (8 atoms, 432 k-points): 9 s (bands at 48 k-points) and 13 s (bands at 121 k-points) on 4 vCPUs (AMD EPYC).", "r²SCAN single point with band energies (8 atoms, 432 k-points, bands at 320 k-points): 10 s on 16 vCPUs (AMD EPYC).", "BoltzTraP2, band interpolation and Boltzmann transport, 2 runs (8 atoms, 10 bands): 3 s (48 irreducible k-points) and 3 s (121 irreducible k-points) on 4 vCPUs (AMD EPYC).", "Together these used 4.5 vCPU-minutes."]}}